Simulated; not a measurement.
{"material": "amorphous Ti₀.₈Al₀.₂O₁.₉ on InGaAs₂", "family": "amorphous insulators on silicon, germanium and other cubic channels", "design": {"channel": "InGaAs2", "host": "Ti", "guest": "Al", "share": 0.2, "nitrogen": 0}, "what": "one periodic stack of amorphous Ti₀.₈Al₀.₂O₁.₉ and InGaAs₂(001), with two interfaces", "formula": "Al10Ga24In24Ti40As40O107", "method": "A stack is periodic, with two abrupt interfaces on InGaAs₂(001), and has no native oxide, interlayer, hydrogen or fixed charge. Both of the channel's faces end in Ga and In. The insulator has just enough extra anions to take the electrons of the faces' cut bonds. The channel is an unstrained, ordered cell of eight atoms, and not a random alloy. The insulator was melted and quenched between the faces by the learned potential PET-MAD, with every mass set to 25 u, under restraints that keep the channel whole, its back bonds free of anions, the anions apart and the film unpolarised. Then r²SCAN relaxed it for up to about eight steps at one k-point, with the channel's inner planes held, and lined up the two sides by the potentials at their atoms. The insulator's edges are medians over 6 cells of the glass alone, which PET-MAD quenched and r²SCAN relaxed. They are from PBE0 with 1/ε∞ of exact exchange, in one snapshot of PET-MAD's zero-point and 300 K vibrations. The channel's edges are HSE06's at r²SCAN's lattice, with the valence edge raised as spin–orbit coupling raises r²SCAN's. The code is our DFT code, but for the channel's lattice and spin–orbit shift and the glass's ε∞, which are VASP's.", "check_against_measurements": {"summary": "This method failed its check, against internal photoemission from one group on 12 channels and photoemission from seven groups on silicon. Between channels, a change in the insulator's conduction edge over the channel's valence edge was 0.68 eV off (root mean square), where 0.5 was allowed and predicting no change gives 0.70. A change of insulator was 0.69 eV off for electrons, against 0.64, and 0.87 for holes, against 0.92. Without silica, both were about twice as far off as predicting no change. Against internal photoemission, the conduction edges of insulators other than silica lay 0.5 eV too low on silicon, on average, and 0.5 eV too high on germanium. Barriers for holes were 0.7 eV too high on average, and Al₂O₃'s and HfO₂'s on silicon 0.9 to 2.3 eV too high. Nine of the alloy channels weren't compared, SiGe among them. The channel's gap, which the barrier for electrons subtracts, is unchecked, as are the density, the permittivity and the bonds.", "properties": {}}, "caveats": ["The potential feels no long-range field, and it sets where the ions near the interface end up, and so the interface's dipole. Melting eight pairs again in r²SCAN moved their mean barriers by up to 0.7 eV, and the standard errors leave that out.", "A stack has a gap if r²SCAN gives it over 0.3 eV at its one k-point. The others are averaged in, and the mean is unsound if they are the majority.", "By our own rule, a cell is partly crystallised if its cations' strongest Bragg peak is over half a perfect crystal's. Glassy ones have 0.15 to 0.4 of it, and some lie between.", "The hybrid's gaps of these glasses can miss those of real films by about 2 eV either way. Silica's is 9.9 eV against a measured 8.9 (Afanas'ev and Stesmans, 2000)."], "this_stack": {"electron_barrier_ev": 1.443, "hole_barrier_ev": 2.757, "r2scan_gap_at_one_k_point_ev": 1.351}, "mean_of_all_stacks": {"electron_barrier_ev": 1.65, "hole_barrier_ev": 2.548, "percent_with_a_gap": 100.0}, "partly_crystallised": false, "strongest_bragg_peak_of_the_cations": 0.17, "mean_atom_of_the_channel_faces": {"bonds_to_insulator_anions": 2.312, "bonds_to_insulator_cations": 0.375, "bonds_along_the_face": 0.0, "share_with_under_four_bonds": 0.0}, "largest_force_left_ev_angstrom": 0.073, "quench_ps": 14.4, "structure_from_learned_potential": {"lattice_angstrom": [[11.782, 0.0, 0.0], [0.0, 11.782, 0.0], [0.0, 0.0, 32.209]], "sites_fractional": [["Ga", 0.9767, 0.0045, 0.4515], ["In", 0.2733, 0.2956, 0.4536], ["Ga", 0.984, 0.4915, 0.4501], ["In", 0.2152, 0.7311, 0.4678], ["Ga", 0.5189, 0.0361, 0.4534], ["In", 0.7577, 0.2522, 0.461], ["Ga", 0.5328, 0.551, 0.458], ["In", 0.7685, 0.7797, 0.4549], ["As", 0.1141, 0.3793, 0.4073], ["As", 0.3829, 0.1402, 0.4113], ["As", 0.1085, 0.8714, 0.4151], ["As", 0.3815, 0.6432, 0.4161], ["As", 0.6175, 0.3851, 0.4179], ["As", 0.8796, 0.1386, 0.4069], ["As", 0.6155, 0.8888, 0.4117], ["As", 0.8809, 0.6347, 0.4094], ["Ga", 0.003, 0.2528, 0.3634], ["In", 0.2488, 0.9987, 0.3683], ["Ga", 0.0029, 0.7501, 0.3652], ["In", 0.2576, 0.5095, 0.3667], ["Ga", 0.5058, 0.2582, 0.3668], ["In", 0.7508, 0.0037, 0.3643], ["Ga", 0.4991, 0.758, 0.3675], ["In", 0.7479, 0.5008, 0.3668], ["As", 0.1151, 0.125, 0.3201], ["As", 0.385, 0.375, 0.3201], ["As", 0.1151, 0.625, 0.3201], ["As", 0.385, 0.875, 0.3201], ["As", 0.6151, 0.125, 0.3201], ["As", 0.885, 0.375, 0.3201], ["As", 0.6151, 0.625, 0.3201], ["As", 0.885, 0.875, 0.3201], ["Ga", 0.0, 0.0, 0.2743], ["In", 0.25, 0.25, 0.2743], ["Ga", 0.0, 0.5, 0.2743], ["In", 0.25, 0.75, 0.2743], ["Ga", 0.5, 0.0, 0.2743], ["In", 0.75, 0.25, 0.2743], ["Ga", 0.5, 0.5, 0.2743], ["In", 0.75, 0.75, 0.2743], ["As", 0.1151, 0.375, 0.2286], ["As", 0.385, 0.125, 0.2286], ["As", 0.1151, 0.875, 0.2286], ["As", 0.385, 0.625, 0.2286], ["As", 0.6151, 0.375, 0.2286], ["As", 0.885, 0.125, 0.2286], ["As", 0.6151, 0.875, 0.2286], ["As", 0.885, 0.625, 0.2286], ["Ga", 0.0, 0.25, 0.1829], ["In", 0.25, 0.0, 0.1829], ["Ga", 0.0, 0.75, 0.1829], ["In", 0.25, 0.5, 0.1829], ["Ga", 0.5, 0.25, 0.1829], ["In", 0.75, 0.0, 0.1829], ["Ga", 0.5, 0.75, 0.1829], ["In", 0.75, 0.5, 0.1829], ["As", 0.1151, 0.125, 0.1372], ["As", 0.385, 0.375, 0.1372], ["As", 0.1151, 0.625, 0.1372], ["As", 0.385, 0.875, 0.1372], ["As", 0.6151, 0.125, 0.1372], ["As", 0.885, 0.375, 0.1372], ["As", 0.6151, 0.625, 0.1372], ["As", 0.885, 0.875, 0.1372], ["Ga", 0.9991, 0.0036, 0.0943], ["In", 0.2507, 0.2483, 0.0893], ["Ga", 0.0066, 0.4961, 0.0908], ["In", 0.2494, 0.7496, 0.0914], ["Ga", 0.5035, 0.9991, 0.0916], ["In", 0.7409, 0.257, 0.0926], ["Ga", 0.5017, 0.5008, 0.0903], ["In", 0.7469, 0.7481, 0.0902], ["As", 0.1235, 0.38, 0.0421], ["As", 0.3913, 0.1198, 0.046], ["As", 0.1298, 0.8979, 0.0512], ["As", 0.3732, 0.6124, 0.0444], ["As", 0.624, 0.3859, 0.0415], ["As", 0.873, 0.123, 0.0517], ["As", 0.6063, 0.8688, 0.0436], ["As", 0.8919, 0.6253, 0.0458], ["Ga", 0.9903, 0.2441, 0.0076], ["In", 0.2773, 0.9875, 0.9931], ["Ga", 0.0099, 0.7717, 0.0116], ["In", 0.2616, 0.5032, 0.9828], ["Ga", 0.4906, 0.265, 0.0026], ["In", 0.7687, 0.9755, 0.0039], ["Ga", 0.4622, 0.7545, 0.0013], ["In", 0.7946, 0.4767, 0.9961], ["O", 0.8586, 0.1019, 0.7175], ["Al", 0.104, 0.5372, 0.641], ["O", 0.955, 0.2777, 0.7074], ["O", 0.1306, 0.7321, 0.883], ["Ti", 0.0193, 0.384, 0.9242], ["O", 0.7357, 0.0346, 0.9466], ["O", 0.7916, 0.3926, 0.8696], ["O", 0.9371, 0.5101, 0.7421], ["O", 0.0308, 0.9647, 0.7356], ["Ti", 0.3498, 0.9638, 0.5448], ["O", 0.0055, 0.2803, 0.8828], ["O", 0.4546, 0.9307, 0.8226], ["O", 0.2057, 0.5188, 0.8443], ["O", 0.7549, 0.5429, 0.9398], ["Ti", 0.6716, 0.3375, 0.6123], ["O", 0.5063, 0.8522, 0.6532], ["O", 0.7284, 0.7444, 0.7919], ["Ti", 0.7261, 0.7628, 0.8483], ["O", 0.5984, 0.2378, 0.5741], ["O", 0.4683, 0.9901, 0.5058], ["O", 0.0623, 0.0907, 0.486], ["O", 0.5511, 0.1949, 0.9581], ["O", 0.0915, 0.374, 0.7718], ["Ti", 0.9011, 0.0028, 0.8507], ["O", 0.97, 0.5122, 0.9039], ["O", 0.3537, 0.4297, 0.5726], ["O", 0.2423, 0.6227, 0.524], ["O", 0.4598, 0.1746, 0.8075], ["O", 0.2737, 0.5227, 0.6543], ["Ti", 0.2064, 0.7561, 0.938], ["Ti", 0.8391, 0.5368, 0.588], ["O", 0.7486, 0.7893, 0.5196], ["Ti", 0.4328, 0.2287, 0.6045], ["O", 0.5163, 0.3687, 0.8584], ["O", 0.0978, 0.3866, 0.6367], ["O", 0.4385, 0.1009, 0.5692], ["Ti", 0.3959, 0.5057, 0.6205], ["Ti", 0.2166, 0.4472, 0.7965], ["Ti", 0.2683, 0.6145, 0.7066], ["O", 0.5272, 0.7186, 0.9519], ["O", 0.7154, 0.4943, 0.6313], ["O", 0.6092, 0.1463, 0.482], ["O", 0.9646, 0.496, 0.5541], ["O", 0.6554, 0.1439, 0.7128], ["O", 0.4374, 0.5912, 0.8579], ["Ti", 0.3949, 0.2835, 0.8366], ["O", 0.365, 0.6481, 0.5906], ["Al", 0.9415, 0.3649, 0.7522], ["O", 0.3898, 0.5253, 0.7214], ["Ti", 0.2374, 0.7519, 0.5717], ["Ti", 0.2911, 0.2672, 0.9376], ["O", 0.0803, 0.1421, 0.6582], ["O", 0.2715, 0.8375, 0.5197], ["O", 0.1115, 0.6252, 0.6882], ["Ti", 0.5994, 0.0766, 0.9275], ["Al", 0.3219, 0.8685, 0.8298], ["O", 0.3765, 0.3534, 0.976], ["Ti", 0.0311, 0.621, 0.7443], ["O", 0.1282, 0.1618, 0.7502], ["O", 0.9426, 0.5528, 0.6442], ["O", 0.0232, 0.1287, 0.9707], ["O", 0.4747, 0.1544, 0.6499], ["O", 0.7377, 0.7041, 0.6653], ["O", 0.3326, 0.8233, 0.9762], ["Ti", 0.0759, 0.6008, 0.5388], ["O", 0.3387, 0.8102, 0.886], ["Ti", 0.4553, 0.8511, 0.7046], ["Al", 0.6941, 0.4595, 0.746], ["O", 0.5109, 0.6134, 0.6442], ["O", 0.8243, 0.2134, 0.5199], ["O", 0.502, 0.9568, 0.9366], ["O", 0.4381, 0.2717, 0.7256], ["O", 0.1066, 0.6998, 0.9748], ["O", 0.8904, 0.7076, 0.5981], ["Ti", 0.4997, 0.1425, 0.7048], ["O", 0.7365, 0.5781, 0.5535], ["O", 0.9307, 0.2844, 0.8], ["O", 0.5732, 0.7794, 0.7303], ["O", 0.7842, 0.9044, 0.8497], ["O", 0.9526, 0.8476, 0.6542], ["O", 0.923, 0.8871, 0.984], ["Ti", 0.6432, 0.5712, 0.671], ["O", 0.7255, 0.5931, 0.7273], ["Ti", 0.5533, 0.506, 0.8407], ["Ti", 0.7216, 0.7498, 0.7373], ["O", 0.5968, 0.798, 0.8749], ["O", 0.0589, 0.7514, 0.542], ["Ti", 0.023, 0.1341, 0.7098], ["Ti", 0.0953, 0.2262, 0.8], ["O", 0.294, 0.7253, 0.8156], ["Al", 0.7356, 0.0328, 0.738], ["Ti", 0.8904, 0.6945, 0.6576], ["Al", 0.9341, 0.8799, 0.7084], ["O", 0.9077, 0.3867, 0.4831], ["O", 0.2309, 0.2462, 0.5116], ["O", 0.6814, 0.5869, 0.857], ["O", 0.6488, 0.6489, 0.4718], ["Al", 0.8053, 0.924, 0.5306], ["O", 0.0395, 0.2426, 0.5661], ["O", 0.8582, 0.9369, 0.4785], ["O", 0.82, 0.1344, 0.8582], ["O", 0.966, 0.9758, 0.8989], ["O", 0.3538, 0.4364, 0.4797], ["O", 0.0253, 0.6571, 0.8006], ["O", 0.8675, 0.695, 0.8698], ["Al", 0.7925, 0.2365, 0.7028], ["O", 0.1929, 0.5701, 0.7563], ["O", 0.0225, 0.0864, 0.817], ["O", 0.5768, 0.7492, 0.569], ["O", 0.9933, 0.8759, 0.8203], ["O", 0.5935, 0.0913, 0.8714], ["O", 0.1401, 0.6075, 0.5935], ["O", 0.5059, 0.3784, 0.6251], ["O", 0.3732, 0.4113, 0.7936], ["O", 0.5942, 0.4437, 0.7046], ["Al", 0.6467, 0.6757, 0.5276], ["Ti", 0.3635, 0.5162, 0.526], ["O", 0.1493, 0.8372, 0.6048], ["Ti", 0.4796, 0.7551, 0.6083], ["O", 0.8052, 0.3713, 0.5789], ["O", 0.1705, 0.3798, 0.94], ["O", 0.921, 0.9378, 0.5654], ["Ti", 0.0097, 0.7379, 0.8466], ["O", 0.2779, 0.239, 0.6118], ["O", 0.3666, 0.8602, 0.5875], ["O", 0.2236, 0.2848, 0.8228], ["Ti", 0.8738, 0.2736, 0.8526], ["Ti", 0.4661, 0.4146, 0.7438], ["O", 0.262, 0.1388, 0.96], ["O", 0.2191, 0.947, 0.8057], ["O", 0.9238, 0.3566, 0.9714], ["O", 0.3284, 0.7555, 0.7057], ["O", 0.6916, 0.0103, 0.5486], ["O", 0.2803, 0.6191, 0.9312], ["O", 0.3496, 0.2371, 0.8876], ["O", 0.926, 0.7311, 0.7205], ["Ti", 0.133, 0.1473, 0.5292], ["Ti", 0.8116, 0.5402, 0.8902], ["O", 0.4504, 0.0023, 0.7203], ["O", 0.7401, 0.2675, 0.6526], ["O", 0.5876, 0.4656, 0.7838], ["Al", 0.0845, 0.9676, 0.7893], ["Ti", 0.125, 0.2511, 0.6193], ["Ti", 0.583, 0.1052, 0.538], ["Ti", 0.9938, 0.8306, 0.5919], ["Ti", 0.9091, 0.3234, 0.5379], ["Ti", 0.291, 0.647, 0.8615], ["O", 0.783, 0.3445, 0.7428], ["O", 0.2199, 0.0396, 0.5539], ["O", 0.1509, 0.9195, 0.9488], ["O", 0.7862, 0.8973, 0.7225], ["Ti", 0.014, 0.9868, 0.9512], ["O", 0.6693, 0.0282, 0.7852], ["O", 0.5064, 0.5703, 0.5179], ["Ti", 0.4856, 0.818, 0.9128], ["Ti", 0.5496, 0.0475, 0.8204], ["O", 0.0749, 0.5885, 0.4804]]}, "structure_after_r2scan": {"lattice_angstrom": [[11.782, 0.0, 0.0], [0.0, 11.782, 0.0], [0.0, 0.0, 32.209]], "sites_fractional": [["Ga", 0.9746, 0.9954, 0.4518], ["In", 0.2812, 0.294, 0.4523], ["Ga", 0.9867, 0.4809, 0.4503], ["In", 0.2126, 0.7193, 0.4678], ["Ga", 0.5178, 0.029, 0.4528], ["In", 0.7557, 0.2429, 0.4609], ["Ga", 0.5257, 0.5406, 0.4569], ["In", 0.7647, 0.7666, 0.4538], ["As", 0.1169, 0.3726, 0.4071], ["As", 0.3843, 0.1354, 0.4105], ["As", 0.1082, 0.8645, 0.416], ["As", 0.3802, 0.6422, 0.4157], ["As", 0.6161, 0.3773, 0.4178], ["As", 0.8804, 0.133, 0.4074], ["As", 0.6146, 0.8822, 0.4116], ["As", 0.8845, 0.6265, 0.4097], ["Ga", 0.0011, 0.2496, 0.3634], ["In", 0.2455, 0.9953, 0.3687], ["Ga", 0.0015, 0.748, 0.3652], ["In", 0.2561, 0.5083, 0.3667], ["Ga", 0.5056, 0.2553, 0.3661], ["In", 0.7488, 0.0012, 0.3646], ["Ga", 0.4981, 0.7555, 0.3666], ["In", 0.7459, 0.4977, 0.3673], ["As", 0.1151, 0.125, 0.3201], ["As", 0.385, 0.375, 0.3201], ["As", 0.1151, 0.625, 0.3201], ["As", 0.385, 0.875, 0.3201], ["As", 0.6151, 0.125, 0.3201], ["As", 0.885, 0.375, 0.3201], ["As", 0.6151, 0.625, 0.3201], ["As", 0.885, 0.875, 0.3201], ["Ga", 0.0, 0.0, 0.2743], ["In", 0.25, 0.25, 0.2743], ["Ga", 0.0, 0.5, 0.2743], ["In", 0.25, 0.75, 0.2743], ["Ga", 0.5, 0.0, 0.2743], ["In", 0.75, 0.25, 0.2743], ["Ga", 0.5, 0.5, 0.2743], ["In", 0.75, 0.75, 0.2743], ["As", 0.1151, 0.375, 0.2286], ["As", 0.385, 0.125, 0.2286], ["As", 0.1151, 0.875, 0.2286], ["As", 0.385, 0.625, 0.2286], ["As", 0.6151, 0.375, 0.2286], ["As", 0.885, 0.125, 0.2286], ["As", 0.6151, 0.875, 0.2286], ["As", 0.885, 0.625, 0.2286], ["Ga", 0.0, 0.25, 0.1829], ["In", 0.25, 0.0, 0.1829], ["Ga", 0.0, 0.75, 0.1829], ["In", 0.25, 0.5, 0.1829], ["Ga", 0.5, 0.25, 0.1829], ["In", 0.75, 0.0, 0.1829], ["Ga", 0.5, 0.75, 0.1829], ["In", 0.75, 0.5, 0.1829], ["As", 0.1151, 0.125, 0.1372], ["As", 0.385, 0.375, 0.1372], ["As", 0.1151, 0.625, 0.1372], ["As", 0.385, 0.875, 0.1372], ["As", 0.6151, 0.125, 0.1372], ["As", 0.885, 0.375, 0.1372], ["As", 0.6151, 0.625, 0.1372], ["As", 0.885, 0.875, 0.1372], ["Ga", 0.0008, 0.0013, 0.0942], ["In", 0.2532, 0.2463, 0.0894], ["Ga", 0.0068, 0.4959, 0.0903], ["In", 0.2518, 0.7463, 0.0914], ["Ga", 0.5052, 0.9971, 0.0913], ["In", 0.742, 0.2553, 0.0924], ["Ga", 0.5024, 0.4988, 0.0901], ["In", 0.748, 0.7462, 0.0898], ["As", 0.1237, 0.3761, 0.0418], ["As", 0.3895, 0.114, 0.0456], ["As", 0.1281, 0.8915, 0.0505], ["As", 0.3708, 0.6048, 0.0441], ["As", 0.6222, 0.3803, 0.0407], ["As", 0.871, 0.1157, 0.0518], ["As", 0.6054, 0.8644, 0.0424], ["As", 0.8904, 0.6213, 0.0442], ["Ga", 0.9919, 0.2347, 0.0096], ["In", 0.2741, 0.9777, 0.9933], ["Ga", 0.0083, 0.767, 0.0097], ["In", 0.2594, 0.4906, 0.9824], ["Ga", 0.4894, 0.2562, 0.0019], ["In", 0.7698, 0.9692, 0.0026], ["Ga", 0.4605, 0.7463, 0.0012], ["In", 0.794, 0.4666, 0.9961], ["O", 0.8632, 0.081, 0.7176], ["Al", 0.1086, 0.5215, 0.6405], ["O", 0.9608, 0.2562, 0.7067], ["O", 0.1285, 0.7188, 0.8817], ["Ti", 0.0168, 0.3613, 0.9255], ["O", 0.7355, 0.0309, 0.9454], ["O", 0.7884, 0.3765, 0.8624], ["O", 0.9461, 0.4918, 0.7431], ["O", 0.0342, 0.943, 0.7341], ["Ti", 0.3532, 0.9512, 0.5444], ["O", 0.9921, 0.2503, 0.8877], ["O", 0.4536, 0.9116, 0.8227], ["O", 0.2071, 0.4971, 0.8431], ["O", 0.7573, 0.5185, 0.9373], ["Ti", 0.6779, 0.3205, 0.6133], ["O", 0.5112, 0.8347, 0.6549], ["O", 0.7359, 0.7319, 0.7926], ["Ti", 0.7273, 0.7448, 0.8494], ["O", 0.6022, 0.2216, 0.5754], ["O", 0.4653, 0.9776, 0.5044], ["O", 0.0608, 0.0844, 0.4858], ["O", 0.5453, 0.1845, 0.9566], ["O", 0.1075, 0.3511, 0.7661], ["Ti", 0.9012, 0.989, 0.8483], ["O", 0.9703, 0.4865, 0.9016], ["O", 0.3607, 0.4185, 0.572], ["O", 0.2447, 0.6124, 0.5252], ["O", 0.4649, 0.1532, 0.8053], ["O", 0.2757, 0.5055, 0.6535], ["Ti", 0.2071, 0.7475, 0.9372], ["Ti", 0.8378, 0.5223, 0.5866], ["O", 0.7425, 0.7757, 0.5183], ["Ti", 0.4397, 0.2101, 0.6065], ["O", 0.5248, 0.3457, 0.8571], ["O", 0.1022, 0.3703, 0.6363], ["O", 0.4433, 0.084, 0.5701], ["Ti", 0.4007, 0.4888, 0.6211], ["Ti", 0.2241, 0.4276, 0.7951], ["Ti", 0.2736, 0.5951, 0.7063], ["O", 0.5253, 0.7053, 0.9521], ["O", 0.7176, 0.4797, 0.6306], ["O", 0.6082, 0.1364, 0.4826], ["O", 0.9669, 0.4809, 0.5541], ["O", 0.6606, 0.1266, 0.7146], ["O", 0.4371, 0.5645, 0.8587], ["Ti", 0.4021, 0.2625, 0.8356], ["O", 0.3693, 0.633, 0.5917], ["Al", 0.9525, 0.3461, 0.751], ["O", 0.3957, 0.5039, 0.7199], ["Ti", 0.2442, 0.7389, 0.5718], ["Ti", 0.2947, 0.2555, 0.9364], ["O", 0.0833, 0.1229, 0.6555], ["O", 0.2699, 0.824, 0.5206], ["O", 0.1173, 0.6079, 0.6881], ["Ti", 0.5967, 0.065, 0.9273], ["Al", 0.3225, 0.8465, 0.8306], ["O", 0.3768, 0.3455, 0.9746], ["Ti", 0.0377, 0.6048, 0.744], ["O", 0.1376, 0.1385, 0.7459], ["O", 0.9476, 0.5355, 0.6442], ["O", 0.0313, 0.1213, 0.9724], ["O", 0.4825, 0.1331, 0.6513], ["O", 0.7382, 0.6857, 0.667], ["O", 0.3302, 0.8127, 0.9753], ["Ti", 0.0766, 0.5858, 0.5387], ["O", 0.3387, 0.7934, 0.8862], ["Ti", 0.4601, 0.8313, 0.7061], ["Al", 0.7023, 0.4391, 0.7469], ["O", 0.514, 0.5951, 0.6454], ["O", 0.8244, 0.2008, 0.5194], ["O", 0.5039, 0.9421, 0.9376], ["O", 0.4418, 0.2529, 0.7254], ["O", 0.1043, 0.6939, 0.973], ["O", 0.8837, 0.6873, 0.598], ["Ti", 0.5054, 0.1224, 0.7064], ["O", 0.7375, 0.5587, 0.5505], ["O", 0.95, 0.2746, 0.8004], ["O", 0.576, 0.7549, 0.731], ["O", 0.7914, 0.8828, 0.8556], ["O", 0.9552, 0.8248, 0.6535], ["O", 0.924, 0.8831, 0.981], ["Ti", 0.6466, 0.553, 0.672], ["O", 0.7326, 0.573, 0.7284], ["Ti", 0.5567, 0.4852, 0.8406], ["Ti", 0.7261, 0.7303, 0.738], ["O", 0.5956, 0.7814, 0.8743], ["O", 0.0438, 0.7327, 0.5398], ["Ti", 0.0283, 0.1118, 0.7077], ["Ti", 0.106, 0.2057, 0.7958], ["O", 0.2994, 0.7024, 0.8169], ["Al", 0.7397, 0.0119, 0.7382], ["Ti", 0.891, 0.6742, 0.6574], ["Al", 0.9362, 0.8593, 0.7074], ["O", 0.9117, 0.3745, 0.4835], ["O", 0.2333, 0.2434, 0.5098], ["O", 0.6811, 0.572, 0.8563], ["O", 0.6483, 0.6319, 0.4702], ["Al", 0.8026, 0.9082, 0.5299], ["O", 0.0453, 0.2288, 0.5656], ["O", 0.8573, 0.9246, 0.4785], ["O", 0.8156, 0.1194, 0.8468], ["O", 0.9698, 0.9885, 0.8966], ["O", 0.3702, 0.4309, 0.4788], ["O", 0.0323, 0.644, 0.7996], ["O", 0.8701, 0.6716, 0.8685], ["Al", 0.799, 0.2167, 0.7038], ["O", 0.1992, 0.5529, 0.756], ["O", 0.028, 0.0704, 0.8131], ["O", 0.5853, 0.7302, 0.572], ["O", 0.9901, 0.8614, 0.8192], ["O", 0.5926, 0.0723, 0.8708], ["O", 0.1409, 0.598, 0.5937], ["O", 0.5096, 0.3602, 0.6259], ["O", 0.3806, 0.3927, 0.7933], ["O", 0.6031, 0.4226, 0.705], ["Al", 0.6449, 0.6592, 0.5265], ["Ti", 0.3684, 0.5091, 0.5267], ["O", 0.1477, 0.8257, 0.6008], ["Ti", 0.4842, 0.7391, 0.6095], ["O", 0.8086, 0.3541, 0.5794], ["O", 0.1701, 0.3619, 0.9385], ["O", 0.9158, 0.9188, 0.566], ["Ti", 0.0095, 0.7227, 0.8459], ["O", 0.2845, 0.2254, 0.6124], ["O", 0.372, 0.8447, 0.5873], ["O", 0.2304, 0.264, 0.8208], ["Ti", 0.8765, 0.2567, 0.8504], ["Ti", 0.4732, 0.395, 0.7433], ["O", 0.2674, 0.1274, 0.9587], ["O", 0.219, 0.9211, 0.8052], ["O", 0.9231, 0.3455, 0.9731], ["O", 0.3332, 0.7363, 0.7053], ["O", 0.6901, 0.9946, 0.5486], ["O", 0.2774, 0.6059, 0.93], ["O", 0.3537, 0.221, 0.8863], ["O", 0.9288, 0.7117, 0.7203], ["Ti", 0.1386, 0.1404, 0.5272], ["Ti", 0.8141, 0.5178, 0.8878], ["O", 0.4562, 0.9825, 0.7219], ["O", 0.7459, 0.2501, 0.6536], ["O", 0.593, 0.4454, 0.7835], ["Al", 0.0861, 0.947, 0.788], ["Ti", 0.13, 0.2353, 0.6186], ["Ti", 0.5847, 0.0927, 0.5383], ["Ti", 0.9913, 0.8102, 0.5902], ["Ti", 0.912, 0.3083, 0.5375], ["Ti", 0.2921, 0.6234, 0.8629], ["O", 0.7926, 0.3248, 0.7437], ["O", 0.2256, 0.0322, 0.5517], ["O", 0.1507, 0.911, 0.9459], ["O", 0.7887, 0.8772, 0.7211], ["Ti", 0.0167, 0.9838, 0.9497], ["O", 0.671, 0.9993, 0.7848], ["O", 0.5065, 0.571, 0.5192], ["Ti", 0.4861, 0.8047, 0.913], ["Ti", 0.5516, 0.0256, 0.82], ["O", 0.0827, 0.5748, 0.4801]]}, "definitions": "The barrier for holes is the channel's valence edge less the insulator's, and that for electrons is the insulator's conduction edge less the channel's. By our own rule, the glass's valence edge passes over one filled level for every 20 anions, which in oxides usually puts it 0.2 to 0.7 eV under the highest, and with nitrogen can put it further. Its conduction edge passes over up to as many empty levels that are spread over fewer than ten atoms.", "run_times": ["r²SCAN and HSE06 on the channel's crystal in our DFT code (8 atoms): 279 s on 16 vCPUs (AMD EPYC).", "melt, quench and vibrations of the glass with PET-MAD, 6 runs (116 atoms): 2,775 to 2,867 s each on 4 vCPUs (AMD EPYC).", "r²SCAN relaxation of the glass in our DFT code, 6 runs (116 atoms): 217 to 786 s each on 16 vCPUs (AMD EPYC, Intel Xeon).", "levels of the glass in our DFT code, once with HSE06 and twice with dielectric-dependent PBE0, 6 runs (116 atoms): 371 to 501 s each on 16 vCPUs (AMD EPYC, Intel Xeon).", "melt and quench of the insulator on the channel with PET-MAD, 10 runs (245 atoms): 866 to 1,718 s each on 16 vCPUs (AMD EPYC, Intel Xeon).", "r²SCAN relaxation of the stack in our DFT code, 10 runs (245 atoms): 226 to 738 s each on 16 vCPUs (AMD EPYC, Intel Xeon)."]}